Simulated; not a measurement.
{"series": "The Ru vacancy on Ru (hcp)", "what_changes": "the face", "about": "These values are gathered from the members' own records, and the series may have further members that aren't given here. A pair of members is compared in the methods that have both. The methods disagree on it if two put it in opposite orders, each by more than any stated margin, and it's otherwise too close to tell if one is within that margin. Signs are counted likewise. A percentage is null where the mean size is within the margin. Agreement between methods doesn't show that they're right.", "quantities": [{"quantity": "its migration barrier in the easiest direction, in eV", "methods_and_checks": ["Plane-wave DFT, on the structures of each member's meta-GGA, which began from a learned potential's search. PBEsol and RPBE are single points. A migration barrier is the highest saddle of the lowest route found on which the defect advances without end, over the lowest form that has the same atoms, which needn't lie on that route. The faces are bare and relaxed, and are ideal cuts unless a note says otherwise. A plane's energy here is the mean of an ideal cut's two sides, so a single face of another plane can be lower. This method missed its lab check. The main method differed from 11 measured barriers of a metal's own adatom, on faces of Al, Cu, Ir, Rh and W, by 22% on average (9 too high), and gave no value for 1 more. Our limit for passing is 20%. Vacancies, formation energies and compounds' faces are unchecked."], "members": [{"member": "(10-10)"}, {"member": "(10-11)", "note": "Its cell has 144 sites.", "r²SCAN": 1.11, "PBEsol": 1.17, "RPBE": 1.04}, {"member": "(10-12)", "note": "Its cell has 128 sites. Some of its structures, but not all, have moments on the slab's held underside, and their magnetism lowers them by up to 0.18 eV in r²SCAN. So that much of its energies' differences may not be the defect's own. The search found other magnetic states, lower by up to 0.18 eV in r²SCAN. Their energies are used, but their structures weren't relaxed again. r²SCAN tends to overstate metals' magnetism.", "r²SCAN": 1.14, "PBEsol": 1.24, "RPBE": 1.08}, {"member": "(11-20)"}, {"member": "(11-21)"}]}, {"quantity": "its activation energy in the easiest direction, with its effective formation from the bulk at the exact composition, in eV", "methods_and_checks": ["Plane-wave DFT, on the structures of each member's meta-GGA, which began from a learned potential's search. PBEsol and RPBE are single points. A migration barrier is the highest saddle of the lowest route found on which the defect advances without end, over the lowest form that has the same atoms, which needn't lie on that route. The faces are bare and relaxed, and are ideal cuts unless a note says otherwise. A plane's energy here is the mean of an ideal cut's two sides, so a single face of another plane can be lower. This method missed its lab check. The main method differed from 11 measured barriers of a metal's own adatom, on faces of Al, Cu, Ir, Rh and W, by 22% on average (9 too high), and gave no value for 1 more. Our limit for passing is 20%. Vacancies, formation energies and compounds' faces are unchecked."], "members": [{"member": "(10-10)"}, {"member": "(10-11)", "note": "Its cell has 144 sites.", "r²SCAN": 2.28, "PBEsol": 2.44, "RPBE": 2.11}, {"member": "(10-12)", "note": "Its cell has 128 sites. Some of its structures, but not all, have moments on the slab's held underside, and their magnetism lowers them by up to 0.18 eV in r²SCAN. So that much of its energies' differences may not be the defect's own. The search found other magnetic states, lower by up to 0.18 eV in r²SCAN. Their energies are used, but their structures weren't relaxed again. r²SCAN tends to overstate metals' magnetism.", "r²SCAN": 1.92, "PBEsol": 2.03, "RPBE": 1.78}, {"member": "(11-20)"}]}]}